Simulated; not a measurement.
{"formula": "Mn3Sn(PO4)6", "space_group": "P1", "property": "Mössbauer parameters", "of": {"nucleus": "119Sn"}, "method": {"name": "r²SCAN", "program": "dft", "known_error": "In our tests its isomer shifts missed 27 measured ones by 0.12 mm/s on average, and its splittings were typically a quarter off, and too large for tin(II)."}, "notes": ["The parameters are for atoms at rest. Velocities are for the γ ray of 23.87 keV. They are calculated without the U, on the structure and in the magnetic order that r²SCAN+U gave. The splitting has the sign of eQVzz, for the excited level's tabulated quadrupole moment Q of −132 mb (Stone, IAEA, INDC(NDS)-0833, 2021).", "The hyperfine field rests on the calculated magnetic order, leaves out its orbital and dipolar parts, and isn't given as a value. At Sb in Pd₂MnSb it was 15% too large (Phys. Rev. C 13, OSTI 7362589).", "The isomer shift is against CaSnO₃ or SnO₂, from the density at the nucleus by a straight line that is fitted to the measured shifts of 27 sites. How well it ranks similar crystals hasn't been tested.", "Spin–orbit coupling is left out, which can move the gradients at and beside Sn. In our tests it moved some heavy elements' by next to nothing, and Bi's in Bi₂Se₃ by over half.", "The gradients are those of the magnetic state, whose order, uneven filling of the orbitals or slight distortion can give a site a gradient or an asymmetry that the structure's symmetry forbids.", "Where the asymmetry is near 1, the signs and Vzz's axis say little.", "The remaining notes are on the crystal's structure and ground state.", "In our tests on oxides, the gap in r²SCAN with a U missed measured ones by 0.5 eV on average, and was about as often too wide as too narrow.", "r²SCAN+U can choose the wrong magnetic order, or give one to a crystal that really has none."], "caution": "The crystal's structure or ground state is in some doubt; see the notes after the results.", "structure": {"cell": {"a": 8.186, "b": 8.209, "c": 8.637, "alpha": 61.69, "beta": 89.78, "gamma": 60.17}, "sites": [["Mn", "1a", 0, 0, 0], ["Mn", "1a", 0.2104, 0.5771, 0.6297], ["Mn", "1a", 0.7126, 0.5916, 0.1074], ["Sn", "1a", 0.4989, 0.0181, 0.4696], ["P", "1a", 0.0954, 0.0884, 0.2974], ["P", "1a", 0.3174, 0.086, 0.8084], ["P", "1a", 0.3973, 0.5181, 0.3007], ["P", "1a", 0.6013, 0.5031, 0.8111], ["P", "1a", 0.8303, 0.7826, 0.3029], ["P", "1a", 0.8965, 0.7923, 0.8056], ["O", "1a", 0.1029, 0.6683, 0.7877], ["O", "1a", 0.1143, 0.0637, 0.1301], ["O", "1a", 0.153, 0.8699, 0.4726], ["O", "1a", 0.1675, 0.0215, 0.8473], ["O", "1a", 0.2028, 0.6994, 0.1389], ["O", "1a", 0.2309, 0.159, 0.3113], ["O", "1a", 0.2428, 0.3028, 0.7987], ["O", "1a", 0.3436, 0.1123, 0.6269], ["O", "1a", 0.3598, 0.4884, 0.4823], ["O", "1a", 0.4576, 0.4433, 0.7906], ["O", "1a", 0.4734, 0.3078, 0.3015], ["O", "1a", 0.5145, 0.9014, 0.9676], ["O", "1a", 0.5445, 0.5865, 0.2649], ["O", "1a", 0.5571, 0.7098, 0.635], ["O", "1a", 0.5862, 0.5348, 0.9747], ["O", "1a", 0.621, 0.9047, 0.3116], ["O", "1a", 0.7434, 0.9385, 0.6187], ["O", "1a", 0.8132, 0.312, 0.8502], ["O", "1a", 0.8517, 0.9686, 0.1577], ["O", "1a", 0.8601, 0.6175, 0.2503], ["O", "1a", 0.8662, 0.6127, 0.9488], ["O", "1a", 0.8772, 0.9498, 0.8627], ["O", "1a", 0.881, 0.2727, 0.2607], ["O", "1a", 0.9814, 0.6493, 0.4914]], "relaxed_in": "r²SCAN+U (U = 1.7 eV on Mn)", "starting_structure": "a calculated one from the Alexandria database"}, "values": {"sites": {"Sn": {"isomer_shift_mm_per_s": -0.37, "quadrupole_splitting_mm_per_s": -0.13, "Vzz_1e21_V_per_m2": 1.35, "asymmetry": 0.95, "Vzz_axis": "towards a neighbouring O", "contact_hyperfine_field_T": null}}}, "ground_state": {"method": "r²SCAN+U", "program": "dft", "energy_above_hull_meV_per_atom": 87, "magnetic_order": "antiferromagnetic", "kind_of_order_is_decided_in_this_method": false}, "notes_on_the_results": {"notes": ["At Sn the calculation gives a contact hyperfine field of size 1.0 T.", "By Löwdin's projections, Sn's valence shell holds 0.72 s and 1.36 p electrons, of which the p orbital along the axis of Vzz holds 0.45 electrons, and the two across it 0.46 each on average. These counts move charge from anions to cations, so they compare only between sites with like neighbours, and to about 0.03 electron. In our tests an imbalance of under 0.2 electron followed the gradient poorly. In a few test crystals an s electron was worth about +3.6 mm/s of shift, and a p electron −0.4.", "The remaining notes are on the crystal's structure and ground state.", "The crystal's relaxation began in space group R3 with 34 atoms in the primitive cell, and didn't keep that symmetry.", "The magnetic order is undecided, since the lowest states are too close to rank with confidence.", "Against the structure on which the magnetic orders were first compared, the lowest one's relaxation shifts atoms by up to 0.20 Å.", "The magnetic order is in doubt, since the runs that ranked the orders may have filled the orbitals differently.", "The electrons with a U may settle in several states, and this is the lowest that a search found in this cell.", "The ground state's band edges weren't searched for again with spin–orbit coupling, so its gap with that may be too wide."]}, "run_times": {"this_property": ["r²SCAN single point, 3 runs (68 atoms, spin-polarised): from 2.8 min (18 k-points) to 11 min (60 k-points) on 16 vCPUs (AMD EPYC), summing to 25 min.", "r²SCAN single point with electric field gradients (68 atoms, 60 k-points, spin-polarised): 11 min on 16 vCPUs (AMD EPYC).", "Together these used 9.6 vCPU-hours."]}}